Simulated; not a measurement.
{"formula": "KAu(IO3)4", "space_group": "C2", "property": "point defect", "of": {"defect": "N on O's site", "site": ["O", "4c", 0.1177, 0.82, 0.4043]}, "method": {"name": "r²SCAN supercell at one k-point, searched from several starting structures in PBEsol, corrected for its size, and set against HSE06's band edges", "program": "VASP 6.6.1, with our DFT code for the band edges and the permittivity, and pydefect 0.10.1 for the correction", "known_error": "Twenty-four acceptors' levels were 0.26 eV from measured ones on average, and mostly too deep; formation energies were 0.5 eV off for Schottky and Frenkel pairs, nearly all in halides, and a like calculation of neutral oxygen vacancies was 0.8 eV off."}, "notes": ["Only the nearest neighbours are listed, so longer bonds may be left out.", "The remaining notes are on the crystal's structure and ground state.", "In our tests on compounds of Rh, Ir, Pd, Pt or Au with oxygen or a halogen, the gap in r²SCAN was typically 30 to 50% narrower than HSE06's, which may itself be too wide."], "caution": "Some of these results are doubtful; see the notes after them.", "structure": {"cell": {"a": 13.477, "b": 5.485, "c": 8.373, "beta": 108.96}, "sites": [["K", "2a", 0, -0.008, 0], ["Au", "2b", 0, 0.8187, 0.5], ["I", "4c", 0.1533, 0.506, 0.3423], ["I", "4c", 0.1786, 0.5553, 0.8341], ["O", "4c", 0.0263, 0.4297, 0.1983], ["O", "4c", 0.1029, 0.8366, 0.7308], ["O", "4c", 0.1177, 0.82, 0.4043], ["O", "4c", 0.15, 0.3466, 0.5291], ["O", "4c", 0.1984, 0.1473, 0.1888], ["O", "4c", 0.1962, 0.6819, 0.0409]], "relaxed_in": "r²SCAN", "starting_structure": "a calculated one from the Materials Project"}, "values": {"stable_charges": null, "transition_levels": null, "formation_energy_with_fermi_level_at_valence_band_top_eV": null, "formation_energy_with_fermi_level_in_mid_gap_eV": null}, "ground_state": {"method": "r²SCAN", "program": "our DFT code", "energy_above_hull_meV_per_atom": 0, "magnetic_order": "none"}, "notes_on_the_results": {"notes": ["Charges from +3 to −1 were calculated, in a supercell of 72 atoms whose images lie 10.0 Å apart. There, at one mean-value k-point, away from Γ, VASP relaxed 17 defect structures with PBEsol, and then, with r²SCAN, the best at each charge that the defect held. A relaxation stops, often at its first step in the second functional, once it is predicted to gain under 4 meV more in the first or 8 meV in the second, and that gain is counted. One that runs out of steps may have up to 50 meV left. The size correction (after Kumagai and Oba) uses a static permittivity of 6.8 to 11.2 by axis. Of three sites it is on the one that is lowest at a charge of −1, by 0.48 and 0.63 eV in PBEsol. Its other charges were started only there, and on another site its levels may differ. Of the six sites that O has, only three were calculated.", "The band edges are HSE06's, by our DFT code, 3.7 eV apart. Aligned by the mean electrostatic potential, HSE06's valence-band top lies 0.69 eV below r²SCAN's, and its conduction-band bottom 0.44 eV above r²SCAN's, whose gap is 2.61 eV with the supercell's settings. These values leave out spin–orbit coupling, which widens the ground state's gap by 0.02 eV. Unless it is said below, a deep level stays put while those edges move, so its depth changes by that edge's shift.", "The defect's levels aren't settled, since at a charge of 0 a run didn't finish or didn't settle.", "The study goes on without counting those runs of the defect, so none of the numbers below is settled. As the Fermi level rises through the gap, the defect's charge goes from +3 to 0, then −1. (+3/0) lies 1.75 eV above the valence-band top and 1.99 eV below the conduction-band bottom. It takes more than one electron at once, but there the charge +2 lies 0.07 eV higher and +1 lies 0.09 eV higher, so near that a negative U isn't shown. (0/−1) lies 2.25 eV above the valence-band top and 1.49 eV below the conduction-band bottom. A missing state could only deepen the acceptor level.", "At a charge of −1, it has 1 I at 1.89 Å and 1 Au at 2.00 Å, where O had 1 I at 1.91 Å and 1 Au at 2.00 Å. At a charge of 0, with one unpaired electron and 75% of the atoms' spin on one N, it has 1 Au at 1.95 Å and 1 I at 2.03 Å, where O had 1 I at 1.91 Å and 1 Au at 2.00 Å. At a charge of +3, it has 1 O at 1.19 Å and 1 Au at 2.03 Å, where O had 1 I at 1.91 Å and 1 Au at 2.00 Å (of which 1 I is now 2.62 Å away), and lies 0.8 Å off the site, and one I atom has moved 1.4 Å off its site.", "Formation energy, not settled: 4.80 eV with the Fermi level in mid-gap (−0.44 eV at the valence-band top and 3.32 eV at the conduction-band bottom), with chemical potentials, counted from the elements at 0 K, of −1.03 eV for N and 0.00 eV for O, in equilibrium with N₂ gas at 1000 K and 1 bar, solid K₂Au(IO₃)₅ from the Materials Project and solid Au₂O₃ from the Materials Project. By these energies the crystal can't form from I₂ and O₂ at 1000 K and 1 bar (−1.06 eV for I and −1.10 eV for O), so the growth that needs the least of those gases is taken, whether or not it is the best. Where the energy is below zero, the defect would form until it had moved the Fermi level.", "At a charge of −1 the defect can capture a hole from the valence-band top, which frees 2.25 eV. Its luminescence isn't settled, since its levels aren't, so these numbers are only for information. The atoms then move, by 4.0 amu^½ Å in mass-weighted distance, and give 0.87 eV to phonons, so the emission peaks at 1.38 eV. Of that relaxation, 0.25 eV is the correction for the cell's size, mostly for the ions' polarisation beyond it. The motion and its forces are only those within the cell. By the forces that set off that motion, the phonons' mean energy is 57 meV, and so the Huang–Rhys factor is 15. That makes the band 0.52 eV wide at half its height in the cold, and 0.59 eV at 300 K. The two states' parabolas cross 0.55 eV up, which is the classical barrier to capture without light. Any error in HSE06's gap passes into these energies.", "At a charge of +3 and 0 at least one starting structure didn't settle, or rearranged the whole cell, and is left out.", "Another form of this crystal is 2 meV per atom lower, so this one may be unstable to a distortion that this supercell can't hold."]}, "run_times": {"this_property": ["Our DFT code, r²SCAN single point (18 atoms, 36 k-points): 22 s on 4 vCPUs (Intel Xeon).", "Our DFT code, HSE06 single point with band energies (18 atoms, 36 k-points, bands at 3 k-points): 4.1 min on 16 vCPUs (Intel Xeon).", "Our DFT code, r²SCAN single point with band energies (18 atoms, 72 k-points, bands at 4 k-points): 38 s on 4 vCPUs (Intel Xeon).", "Our DFT code, r²SCAN DFPT Γ-point phonons, permittivity and Born charges with their ground state (18 atoms, 50 k-points, further k-points of its own for the field's response): 96 s on 16 vCPUs (Intel Xeon).", "pydefect, finite-size charge corrections, 19 runs: 2 to 3 s each on 4 vCPUs, summing to 47 s.", "Its runs, timed or not, include those on the perfect crystal, and any on an element, but not those behind its hull of competing phases."]}}